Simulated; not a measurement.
{"formula": "CaNi2GeAs", "space_group": "I4mm", "property": "orbital make-up of the electronic states", "method": {"name": "r²SCAN, with Löwdin's projections of the states", "program": "our DFT code", "known_error": "In our tests on 61 crystals, our DFT code and VASP agreed within 0.05 eV on a centre and 1 point on a share nine times in ten, but another choice of orbitals often changes a share by 10 to 60% of itself, and typically moves a centre by 0.1 eV, or by 0.3 for an early metal's d and 0.7 for a metal's p."}, "notes": ["Our DFT code projects the states on free atoms' orbitals, made orthogonal by Löwdin's method, and our own script averages over energy, so counts and shares are approximate.", "A shell's centre is the mean energy of the middle 80% of its filled states, over all its element's atoms, and its marks are the means around their 10% and 90% points. Its count includes its share of the bonds, so a formally empty shell has one too.", "Energies are from the Fermi level, and states are counted down to −12 eV, or −17 for Ge 4s, Ge 4p, As 4s and As 4p. A shell may have gaps between its marks, so its centre is a mean and needn't be a level. Weight in a distant band can pull a mark far out, and the centre too.", "Densities of states are of both spins, and are converged to about 5%, except beside narrow peaks and in dips. Those at the Fermi level are averaged over about 0.1 eV, so beside a steep edge they take in its tail.", "The rest of the states lies in shells that aren't named, such as most elements' outer s, or in no orbital, as between the atoms. Most metals' empty p shells aren't projected on, so their neighbours' counts and shares take in part of that weight.", "The empty d shell of Ca is projected on for the shares, and not for the counts.", "The d shell of Ca is wide enough to take in part of the neighbours' states, so its weight at the Fermi level can be too high."], "structure": {"cell": {"a": 4.05, "c": 9.936}, "sites": [["Ca", "2a", 0, 0, 0], ["Ni", "4b", 0, 0.5, 0.2493], ["Ge", "2a", 0, 0, 0.3672], ["As", "2a", 0, 0, 0.6301]], "relaxed_in": "r²SCAN", "starting_structure": "a calculated one from the Open Quantum Materials Database"}, "values": {"filled_shells": {"Ni 3d": {"electrons_per_atom": 8.9, "centre_eV": -2.06, "lower_mark_eV": -3.6, "upper_mark_eV": -0.7}, "Ge 4s": {"electrons_per_atom": 1.6, "centre_eV": -9.13, "lower_mark_eV": -11.1, "upper_mark_eV": -4.2}, "Ge 4p": {"electrons_per_atom": 3.3, "centre_eV": -3.54, "lower_mark_eV": -6.2, "upper_mark_eV": -0.9}, "As 4s": {"electrons_per_atom": 1.7, "centre_eV": -12.0, "lower_mark_eV": -12.8, "upper_mark_eV": -6.6}, "As 4p": {"electrons_per_atom": 4.0, "centre_eV": -4.2, "lower_mark_eV": -6.3, "upper_mark_eV": -1.2}}, "states_at_the_fermi_level_per_eV_per_atom": 0.6, "mean_states_per_eV_per_atom_in_ranges_from_the_fermi_level": {"−1.5 to 0 eV": 0.75, "−0.3 to 0 eV": 0.68, "0 to 0.3 eV": 0.49, "0 to 1.5 eV": 0.33}, "shares_at_the_fermi_level_percent": {"Ni 3d": 53, "As 4p": 13, "Ge 4p": 13, "Ca 3d": 12, "Ge 4s": 1, "As 4s": 1, "the rest": 6}, "states_at_the_fermi_level_per_eV_per_atom_of_its_element": {"Ca 3d": 0.37, "Ni 3d": 0.8, "Ge 4s": 0.042, "Ge 4p": 0.39, "As 4s": 0.038, "As 4p": 0.4}}, "ground_state": {"method": "r²SCAN", "program": "our DFT code", "energy_above_hull_meV_per_atom": 14, "magnetic_order": "none"}, "notes_on_the_results": {"notes": ["Within 1.5 eV of the Fermi level the density of states, per eV and atom and averaged over about 0.1 eV, is highest (1.25) at the lower end of that range. Within 1.5 eV of the Fermi level it is lowest (0.22) at +1.35 eV."]}, "run_times": {"this_property": ["Our DFT code, r²SCAN single point with density of states, 2 runs (5 atoms, 10×10×10 k-mesh, 18×18×18 k-mesh for the density of states): 73 to 75 s each on 4 vCPUs (AMD EPYC).", "Of these, the runs added for the analysis of the shells (methods run: r²SCAN) used 5.0 vCPU-minutes.", "Of these, the runs added for the analysis of the Fermi level (methods run: r²SCAN) used 4.9 vCPU-minutes.", "A calculation may also rest on runs that weren't added for it."]}}